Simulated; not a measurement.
{"formula": "CuNbO3", "space_group": "P2_1/c", "property": "effective masses", "method": {"name": "r²SCAN without spin–orbit coupling or phonons, as the bare bands' conductivity masses, averaged over each edge's carriers at 300 K", "program": "The DFT code and BoltzTraP2 26.3.1"}, "notes": ["A carrier's mass is the harmonic mean over directions.", "The distance to the next band is the least at one k-point, among the states within 0.1 eV of the edge.", "Coordinates of k are in the reciprocal axes of the conventional cell.", "The remaining notes are on the crystal's structure and ground state.", "A real form can lie above another if it is made at high pressure or temperature. DFT can also misrank two forms, as r²SCAN puts rutile above anatase, and hcp Co above bcc.", "r²SCAN binds monovalent Cu in oxides too weakly against divalent Cu and the metal, by about 0.1 eV for each Cu atom in our test against measurement. So it makes Cu₂O unstable against CuO and Cu, though the real one is stable.", "r²SCAN puts Cu's and Ag's filled d levels too high, so such a compound's gap is typically 0.8 to 1.5 eV too narrow, and can close."], "caution": "Some of these results are doubtful; see the notes after them.", "structure": {"cell": {"a": 5.65, "b": 5.115, "c": 7.685, "beta": 95.35}, "sites": [["Cu", "4e", 0.2403, 0.2303, 0.0025], ["Nb", "4e", 0.2584, 0.7321, 0.2815], ["O", "4e", 0.0527, 0.0646, 0.8079], ["O", "4e", 0.247, 0.6215, 0.0056], ["O", "4e", 0.437, 0.0549, 0.1917]], "relaxed_in": "r²SCAN", "starting_structure": "a measured one from the Crystallography Open Database"}, "values": {"electron_mass_mₑ": 1.2, "electron_masses_by_direction_mₑ": {"along a": 0.82, "along b": 0.99, "normal to the ab plane": 3.5}, "electron_density_of_states_mass_mₑ": 1.5, "effective_density_of_conduction_states_at_300_K_per_cm3": 4.6e+19, "conduction_bottom_at": "Γ", "distance_to_the_next_conduction_band_eV": 0.1, "hole_mass_mₑ": 3.2, "hole_masses_by_direction_mₑ": {"along b": 1.8, "at 31° from a": 3.6, "at 31° from the normal to the ab plane": 9.6}, "hole_density_of_states_mass_mₑ": 6.8, "effective_density_of_valence_states_at_300_K_per_cm3": 4.4e+20, "valence_top_at": "near k = (0, 0.48, 0)", "distance_to_the_next_valence_band_eV": 0.0}, "ground_state": {"method": "r²SCAN", "program": "dft", "energy_above_hull_meV_per_atom": 73, "magnetic_order": "none"}, "notes_on_the_results": {"notes": ["The gap of these bands, 0.82 eV, is well under HSE06's with spin–orbit coupling, 1.81, so their edges may be other states than the real ones, or have other shapes.", "The remaining notes are on the crystal's structure and ground state.", "The crystal's relaxation began in space group Pc with 20 atoms in the primitive cell, and ended within 0.03 Å of the higher symmetry of space group P2_1/c.", "Another structure of this formula, a measured one (COD 1530352) in space group C2/m, lies 41 meV per atom below the crystal."], "on_the_method": {"known_error": "We have no test on bands as narrow as its holes', whose masses depend strongly on the functional, and whose real carriers often hop as small polarons."}}, "run_times": {"this_property": ["r²SCAN single point with band energies, 5 runs (20 atoms, 96 k-points): from 21 s (bands at 80 k-points) to 46 s (bands at 320 k-points) on 16 vCPUs, summing to 3.0 min.", "r²SCAN single point with band energies (20 atoms, 96 k-points, bands at 1 k-point): 14 s on 4 vCPUs (AMD EPYC).", "BoltzTraP2, band interpolation and Boltzmann transport (20 atoms, 11 bands, 599 irreducible k-points): 11 s on 4 vCPUs (AMD EPYC).", "Together these used 50 vCPU-minutes."]}}